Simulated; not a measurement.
{"formula": "Ca3Ge4", "space_group": "P6_3/m", "property": "self-trapping of a carrier as a small polaron", "of": {"carrier": "electron"}, "method": {"name": "r²SCAN supercell at one k-point, searched from several distortions in PBEsol, with the carrier's self-interaction avoided by taking its energy from an orbital of the distorted, neutral cell and its forces from a run with a twentieth of it", "program": "VASP 6.6.1, with our DFT code for the permittivities", "known_error": "In 34 cases in oxides and halides, of which only three were free holes, it agreed with measurement on whether a carrier traps itself."}, "notes": ["A starting distortion around a single atom was calculated for Ca, and for no other element.", "Only a few of the crystal's bonds and sites were distorted, so a trap elsewhere isn't ruled out."], "caution": "The crystal's structure or ground state is in some doubt; see the notes after the results.", "values": {"trapping_energy_eV": 0.0}, "structure": {"cell": {"a": 8.711, "c": 15.166}, "sites": [["Ca", "2a", 0, 0, 0.25], ["Ca", "2b", 0, 0, 0], ["Ca", "2c", "1/3", "2/3", 0.25], ["Ca", "12i", 0.0914, 0.4252, 0.5997], ["Ge", "2d", "2/3", "1/3", 0.25], ["Ge", "4f", "1/3", "2/3", 0.0526], ["Ge", "6h", 0.3697, 0.0563, 0.25], ["Ge", "12i", 0.0897, 0.3462, 0.1049]], "relaxed_in": "r²SCAN", "starting_structure": "a calculated one from the Materials Project"}, "ground_state": {"method": "r²SCAN", "program": "our DFT code", "energy_above_hull_meV_per_atom": 13, "magnetic_order": "none"}, "notes_on_the_results": {"notes": ["The supercell has 126 atoms, and its images lie 15.1 Å apart. In that cell, at one mean-value k-point, away from Γ, VASP relaxed three starting distortions with PBEsol, in which none bound the electron, and then the likeliest of them with r²SCAN. In r²SCAN, at that k-point, the undistorted cell's lowest empty orbital is 63% on Ge and 37% on Ca, counting only what lies within spheres about the atoms, which would miss much of it if it is s-like.", "No self-trapped electron was found. From the likeliest starting structure it spread too far to count as localised in both functionals, even when the forces that it exerts on the atoms were artificially increased. So the trapping energy is given as 0. A large polaron, wider than the cell, isn't ruled out.", "The remaining notes are on the crystal's structure and ground state.", "Learned potentials relaxed some other structures of this formula and put them higher, and DFT didn't calculate them, so one may still be lower.", "In r²SCAN, a gap as narrow as this crystal's is often half the real one, or less."]}, "run_times": {"this_property": ["Our DFT code, r²SCAN single point (42 atoms, 18 k-points): 36 s on 4 vCPUs (Intel Xeon).", "Our DFT code, r²SCAN DFPT permittivity and Born charges with their ground state (42 atoms, 18 k-points): 22 min on 16 vCPUs (AMD EPYC).", "Our DFT code, r²SCAN DFPT Γ-point phonons with their ground state (42 atoms, 18 k-points): 5.1 h on 16 vCPUs (AMD EPYC)."]}}